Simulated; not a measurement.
{"property": "core-level binding energies and their shifts (XPS)", "surface": "hydroxylated α-Al₂O₃(0001), with 15.3 bridging OH per nm²", "species": "ZrI4 (zirconium tetraiodide), adsorbed whole. Its Zr is bonded to 3 O of the surface. It accepts 7 hydrogen bonds.", "structure_from": "r²SCAN+rVV10 in our DFT code relaxed it, after a search with a learned potential. It's the lowest structure found in which the adsorbate stays whole, and its reactions, which may lead lower, weren't searched for. In that functional it lies at -2.80 eV from the clean slab and the free adsorbate.", "series": ["Core levels after adsorption of compounds of Zr on hydroxylated α-Al₂O₃(0001), with 15.3 bridging OH per nm², changing the ligands", "Core levels after adsorption of the compounds MI4 on hydroxylated α-Al₂O₃(0001), with 15.3 bridging OH per nm², changing the central atom M", "Core levels after adsorption of ZrI4 on the metals, nitrides and oxides that meet in selective deposition, changing the surface"], "slab": "The slab was cut from the bulk crystal, with 4 Al–O₃–Al layers, of which the lowest is held. Each outer Al was replaced by three H. Its back is bare and relaxed. Here its cell has 49 Al, 84 O, 21 H, Zr and 4 I in all, on 1.37 nm², which makes 0.73 of the added species per nm².", "definition": "A binding energy is the energy that takes one electron out of that atom's core shell, with the other electrons relaxed and the nuclei held, as in the main line of an X-ray photoelectron spectrum (XPS). It counts from the clean face's vacuum level, with the substrate's own lines held where they are on the clean face, as spectra are aligned in practice. A measured spectrum counts from the sample's Fermi level, and so lies several eV lower, so it's the distances between the lines here, the substrate's included, that compare with one. A shift is this line less the other, so that a positive one is a higher binding energy. Its initial-state part is the change in the depth of the shell's Kohn–Sham level without a hole, and its final-state part is the rest, which is negative where the hole is better screened. Satellites, multiplets and vibrations are left out.", "method": "Plane-wave PAW DFT in VASP 6.6.1, in r²SCAN, HSE06 and PBEsol, all on that one structure, with a cutoff of 450 eV, real-space projectors, Gaussian smearing of 0.05 eV, the Γ point, and the Coulomb kernel cut off across the vacuum. The PAW files are Al_GW, O, H, Zr_sv and I. Each energy is the difference of two self-consistent total energies, with and without the hole (ΔSCF). The hole is spherical and has no spin, and the rest of the core is frozen. The runs have no spin. The electron leaves the slab. Our own classical correction turns the thin slab, with a hole in every cell, into a thick solid with one hole. It treats the hole as a charge in a layered dielectric (after Komsa and Pasquarello, Phys. Rev. Lett. 110, 095505, 2013), whose permittivity is the slab's own answer to a field in r²SCAN. With a hole the bands' fillings are held, with few or no empty bands, so VASP's warnings of too few bands and of their order are expected. The energy is minimised until a step gains under 3 meV, or for at most 16 steps (twice, if those still gain over 30), in PBEsol from the ground state's orbitals, and then in each other functional from the last one's. That aims at the state which grows out of the ground state, though where the hole pulls an empty level down, electrons can drift into it. Charges are Bader's, from critic2, and count the hole's own. They're only a rough guide to a shift, since a hole makes its atom's basin swell, and the border between two atoms of one element moves easily. So a species' gain of Bader electrons overstates what the hole draws from the slab, most of all where its atom is bonded to the surface. A bond here is a distance within about 0.4 Å of the sum of two covalent radii.", "scale": "The calculation gives only differences, so each functional is made to match one measured line of each element, which no shift depends on: Zr 3d5/2 at 178.8 eV from the Fermi level in zirconium (as given by the X-Ray Data Booklet), with HSE06 made to match r²SCAN on ZrCl4 gas instead; I 3d5/2 at 627.56 eV in HI gas (as given by Beach, 1985); O 1s at 539.9 eV in H2O gas (as given by Ozaki et al., 2016); Al 2p3/2 at 72.7 eV from the Fermi level in aluminium (as given by Preobrajenski et al., 2021), with HSE06 made to match r²SCAN on AlCl3 gas instead. ", "known_errors": "Our lab check was on OH, water and small molecules on oxides, half of them on TiO₂. r²SCAN missed 14 measured shifts between two lines of one element in one sample by 0.30 eV on average, or 11% of their mean size (HSE06 by 0.31 eV and PBEsol by 0.29 eV), and by 1.1 at most, and had the right sign in 14 of the 14 of 0.2 eV or more. It missed 4 distances between lines of unlike elements by 0.34 eV on average, or 0.16% (HSE06 by 0.26 eV and PBEsol by 0.53 eV), and by 0.5 at most. That met our own marks. It had no case like this one, with such a species on this sort of substrate, so these values' errors may be larger. A transition metal's own line in a compound is less sure: r²SCAN missed 6 measured shifts of Ti, Cr, Fe and Co between gases by 0.45 eV on average, or 18% (HSE06 by 0.30 eV). The scale of Zr and Al is set in a metallic crystal, and carries over to other materials less well. On such scales r²SCAN's binding energies of gases were off from measurements by -0.1 to +0.1 eV for Sn, -1.2 to -0.3 eV for Ti, -1.1 to -0.3 eV for Cr, +0.3 to +0.4 eV for Fe and +0.2 to +0.9 eV for Co (at most 0.3%), and no other element was tested. A distance between such a line and another element's has that error too, and shifts between like compounds should be surer. On the molecules by which we chose the PAW files, r²SCAN's shifts differed on average from those of all-electron PySCF, whose whole core relaxes, by 0.05 eV for Zr (2%; 4 molecules; 0.05 eV in the final-state part alone), 0.05 eV for I (1%; 3 molecules; 0.32 eV in the final-state part alone), 0.03 eV for O (2%; 8 molecules; 0.05 eV in the final-state part alone) and 0.15 eV for Al (6%; 6 molecules; 0.09 eV in the final-state part alone). In tests on a few insulators and semiconductors, a line moved by 0.03 eV on average and 0.16 at most with the holes twice as far apart, at the same coverage (21 holes, in PBEsol); by 0.03 eV on average and 0.10 at most with a thicker slab (9 holes, in PBEsol); by 0.01 eV on average and 0.08 at most with a finer k-mesh (15 holes, in PBEsol); by 0.03 eV on average and 0.13 at most with a cutoff of 600 eV and exact projectors (9 holes, in r²SCAN). Between our thin slabs of one compound, the distance of the substrate's own lines from each other varies by up to about 0.4 eV (0.7 in SrTiO₃). No shift of a surface species from a free molecule was checked against measurements, and such a one also has the error of the face's vacuum level. The lines are for this coverage, and include the field of the species in the other cells. In three PBEsol tests outside metals, a quarter of the coverage moved a line by 0.14 to 0.37 eV, or 14 to 27% of the species' change to the vacuum level. A line also depends on its structure: bonds 0.02 Å shorter moved one molecule's Hf 4f by 0.22 eV.", "substrate": {"about": "Its own lines are of a hole on one atom near the clean slab's middle, which is only 4 Å under its outermost atoms, moved by their initial-state shifts to the mean of that element's atoms there.", "binding_energy_eV": {"Al 2p3/2": {"r²SCAN": 77.52, "HSE06": 77.42, "PBEsol": 77.28}, "O 1s": {"r²SCAN": 534.24, "HSE06": 534.16, "PBEsol": 534.34}}, "standard_deviation_of_those_atoms'_levels_in_r²SCAN_eV": {"Al": 0.13, "O": 0.04}, "electronic_permittivity_in_the_slab's_middle_in_r²SCAN": 3.1, "change_of_the_vacuum_level_from_the_clean_face's_in_r²SCAN_eV": 2.07}, "lines": [{"line": "Zr 3d5/2", "atom": "Zr1", "which_is": "Zr in ZrI4, bonded to 4 I, and to 3 O of the surface", "atoms_like_it_with_itself": 1, "bond_lengths_ang": {"I": [2.87, 2.91, 2.96, 2.97], "surface O": [2.24, 2.27, 2.31]}, "height_over_the_clean_face's_outermost_heavy_atom_ang": 1.8, "binding_energy_eV": {"r²SCAN": 186.12, "HSE06": 186.12, "PBEsol": 185.74}, "shifts": [{"from": "free ZrI4's Zr bonded to 4 I", "eV": {"r²SCAN": -1.96, "HSE06": -1.95, "PBEsol": -1.98}, "initial-state_part_in_r²SCAN_eV": -1.18, "final-state_part_in_r²SCAN_eV": -0.78}], "in_r²SCAN": {"bader_charge_without_and_with_the_hole_e": [2.27, 2.04], "species'_gain_of_bader_electrons_with_the_hole": 0.31, "correction_for_the_hole's_images_already_included_eV": 2.49}}, {"line": "I 3d5/2", "atom": "I2", "which_is": "I in ZrI4, bonded to Zr", "atoms_like_it_with_itself": 4, "bond_lengths_ang": {"Zr": [2.91]}, "hydrogen_bonds": ["accepted from O, 2.65 Å from the H", "accepted from O, 2.71 Å from the H"], "height_over_the_clean_face's_outermost_heavy_atom_ang": 3.0, "binding_energy_eV": {"r²SCAN": 622.86, "HSE06": 622.87, "PBEsol": 622.98}, "shifts": [{"from": "free ZrI4's I bonded to Zr", "eV": {"r²SCAN": -3.36, "HSE06": -3.4, "PBEsol": -3.26}, "initial-state_part_in_r²SCAN_eV": -2.54, "final-state_part_in_r²SCAN_eV": -0.82}], "in_r²SCAN": {"bader_charge_without_and_with_the_hole_e": [-0.57, 0.07], "species'_gain_of_bader_electrons_with_the_hole": 0.17, "range_of_the_like_atoms'_initial-state_shifts_from_this_one_eV": [-0.07, 0.1], "correction_for_the_hole's_images_already_included_eV": 2.52}}, {"line": "O 1s", "atom": "O3", "which_is": "surface O bonded to H and 2 Al, and to Zr of the species", "atoms_like_it_with_itself": 3, "bond_lengths_ang": {"H": [0.99], "Al": [1.91, 2.01], "species Zr": [2.27]}, "hydrogen_bonds": ["donated to O, 2.09 Å from the H", "donated to O, 2.01 Å from the H"], "height_over_the_clean_face's_outermost_heavy_atom_ang": 0.0, "binding_energy_eV": {"r²SCAN": 536.06, "HSE06": 536.02, "PBEsol": 536.03}, "shifts": [{"from": "the substrate's own line", "eV": {"r²SCAN": 1.82, "HSE06": 1.86, "PBEsol": 1.69}, "initial-state_part_in_r²SCAN_eV": 1.68, "final-state_part_in_r²SCAN_eV": 0.14}], "in_r²SCAN": {"bader_charge_without_and_with_the_hole_e": [-1.48, -0.95], "range_of_the_like_atoms'_initial-state_shifts_from_this_one_eV": [-0.05, 0.13], "correction_for_the_hole's_images_already_included_eV": 2.32}}], "agreement_of_the_functionals": {"shifts_whose_sign_they_agree_on": 3, "shifts_whose_sign_they_disagree_on": 0, "their_mean_span": "0.11 eV, or 5% of the shifts' mean size"}, "clean_face's_top_atoms'_binding_energies_in_r²SCAN_eV": ["O bonded to H and 2 Al, 0.0 Å deep: 535.89", "O bonded to 4 Al, 2.2 Å deep: 534.48"], "structure": {"about": "In Å, with z along the outward normal. The atoms with lines are numbered, and the rest of the species and the slab's nearest atoms follow.", "cell_ang": [[12.576, 0.0, 0.0], [-6.288, 10.891, 0.0], [0.0, 0.0, 20.0]], "atoms": ["Zr1 0.00 0.00 0.00", "I2 1.80 -1.93 1.23", "O3 1.40 -0.38 -1.75", "I 1.80 1.83 1.30", "I -1.93 -1.89 1.21", "I -1.98 1.86 1.18", "H 2.18 0.22 -1.75", "Al 1.85 -1.98 -2.71", "Al 0.04 0.10 -3.17", "O -1.05 -0.85 -1.79", "O -0.20 1.50 -1.75", "H 2.60 2.30 -0.95", "H -3.08 1.15 -0.91", "H -3.50 -1.67 -0.88", "O 0.45 -1.50 -3.94", "H -2.21 -3.46 -0.89", "H 0.95 -3.23 -0.92", "H 3.44 -2.26 -0.90", "H -0.93 -1.83 -1.80", "O 1.22 1.24 -3.96", "O 2.94 -1.01 -3.93", "O 0.68 -3.05 -1.83", "O 2.48 2.20 -1.91", "H -1.10 1.90 -1.75", "O 3.36 -2.42 -1.85", "O 4.26 0.03 -1.82", "H -1.85 3.86 -0.91", "H 4.48 -0.19 -0.91", "Al 0.95 2.71 -2.68", "O -3.00 1.09 -1.88"]}, "run_times": ["the ground state of a slab in VASP, in PBEsol and then r²SCAN and then HSE06, with its answer to a field (159 atoms): 1,876 s on 16 vCPUs (AMD EPYC).", "a core hole of a slab in VASP, in PBEsol and then r²SCAN and then HSE06, 3 runs (159 atoms): 1,022 to 1,445 s each on 16 vCPUs (AMD EPYC, Intel Xeon)."]}